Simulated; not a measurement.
{"formula": "CoO", "space_group": "Fm-3m", "property": "the electronic and static permittivities, Born charges and optical vibrations at Γ", "method": {"name": "the dielectric response, starting from the crystal as relaxed in r²SCANh", "program": "our DFT code", "as_run": ["A magnet's response isn't set up here in r²SCANh, so the crystal was relaxed again in r²SCAN. Its cell is then 0.3% smaller, and its gap on the k-mesh is 0.91 eV."], "in_general": "Perturbation theory gives the electronic permittivity and, except in most magnets, the Born charges. Where it can't take the ground state's functional, another stands in. Harmonic vibrations give the ions' part. Against measurements, r²SCAN's electronic permittivity was typically 5% off (HSE06's 2%), at worst 31% high or 66% low, and the top frequency 3%. Across 120 crystals, r²SCAN's static permittivity was typically 4% off below 20, and 21% above. Our DFT code gives the electrons' response and force constants. A repeat uses VASP. Our own scripts take slopes where runs give only forces or Berry phases, impose symmetry and sum rules, find the modes, and apply Gonze and Lee's formulas."}, "values": {"electronic_permittivity": null, "static_permittivity": null, "refractive_index": null, "birefringence": null, "lowest_optical_vibration_at_Γ_in_cm⁻¹": null, "highest_vibration_at_Γ_without_the_longitudinal_shift_in_cm⁻¹": null, "highest_vibration_at_Γ_with_the_longitudinal_shift_in_cm⁻¹": null}, "structure": {"cell": {"a": 4.234}, "sites": [["Co", "4a", 0, 0, 0], ["O", "4b", 0.5, 0.5, 0.5]], "relaxed_in": "r²SCANh", "starting_structure": "a measured one from the Crystallography Open Database"}, "notes_on_the_results": {"notes": ["Permittivity: no result. A magnet's response isn't set up here in r²SCANh, so the crystal was relaxed again in r²SCAN. Its cell is then 0.3% smaller, and its gap on the k-mesh is 0.91 eV. This run in r²SCAN, on its own k-mesh, didn't regain the gap that the ground state's run has."]}, "run_times": {"this_calculation": ["Our DFT code, r²SCAN relaxation, with its SCF unconverged (4 atoms, 500 k-points, spin-polarised): 14 s on 4 vCPUs (Intel Xeon).", "Our DFT code, r²SCAN relaxation (4 atoms, 500 k-points, spin-polarised, 4 steps): 6 s on 16 vCPUs (AMD EPYC).", "Our DFT code, r²SCAN single point, 2 runs (4 atoms, spin-polarised): 25 s (1,323 k-points) and 28 s (1,600 k-points) on 4 vCPUs (Intel Xeon).", "Our DFT code, r²SCAN single point with band energies, 3 runs (4 atoms, 1,323 k-points, spin-polarised): from 27 s (bands at 26 k-points) to 31 s (bands at 7 k-points) on 4 vCPUs (Intel Xeon), summing to 89 s.", "Our DFT code, r²SCAN finite-difference Γ-point phonons with their ground state, stopped by an error (4 atoms, 784 k-points, spin-polarised): 9 s on 16 vCPUs (Intel Xeon).", "Together these used 14 vCPU-minutes."]}}